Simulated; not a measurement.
{"formula": "Nb9Te2S3", "space_group": "P2_1/m", "property": "relaxed structure and formation energy", "method": {"name": "r²SCAN", "program": "dft", "known_error": "On compounds other than oxides and halides in our tests, it missed measured formation enthalpies by 0.06 eV per atom and volumes by 1.6% on average. Its competing phases and elements may have used any of our builds. Put on one zero, their energies agreed within 0.13 meV per atom in nine of ten, but about one magnetic run in fifty ended in another state."}, "notes": ["A learned potential took the relaxation's first steps, and DFT finished it. No distortion of lower symmetry was looked for, except any that an order of spins or orbitals brings, so the crystal may be unstable against one.", "The values with spin–orbit coupling rest on a further run, with no atom moved. All the others leave it out.", "The hull is built from a list of measured and predicted phases of these elements, in the same method. Most of those were relaxed by a learned potential and then loosely by DFT, which in a few left the potential's cell as it was.", "In our tests the cohesive energies of 22 transition metals missed by 0.4 eV per atom on average, and a compound carries its elements' errors in proportion.", "The states at the Fermi level are averaged over about 0.1 eV.", "A label such as Nb1 counts that element's sites, in the structure's order.", "The formation energy is relative to bcc Nb, trigonal Te and orthorhombic S₈.", "Our list of phases has no other structure of this formula, so none was compared."], "values": {"formation_energy_eV_per_atom": -0.664, "energy_above_hull_meV_per_atom": 2, "cohesive_energy_eV_per_atom": 5.76, "band_gap_eV": 0.0, "states_at_fermi_level_per_eV_per_atom": 0.49, "unenhanced_sommerfeld_coefficient_mJ_per_K2_per_mol_of_atoms": 1.14, "density_g_per_cm3": 7.33, "volume_Å3_per_atom": 19.23, "magnetic_order": "none", "formation_energy_with_spin_orbit_eV_per_atom": -0.662, "band_gap_with_spin_orbit_eV": 0.0, "states_at_fermi_level_with_spin_orbit_per_eV_per_atom": 0.49, "dimensions_of_bonding": 3, "is_polar": false, "nearest_neighbours_Å": {"Nb–S": 2.47, "Nb–Nb": 2.84, "Nb–Te": 2.86}, "neighbours": {"Nb1": "14 Nb at 2.84 to 3.44 Å", "Nb2": "3 S (2 at 2.52 and 1 at 2.53 Å), 2 Te at 2.87 Å and 8 Nb at 2.90 to 3.50 Å", "Nb3": "2 S at 2.52 Å (86° apart) and 12 Nb at 2.85 to 3.44 Å", "Nb4": "4 Te at 2.86 Å and 9 Nb at 2.87 to 3.56 Å", "Nb5": "5 S (2 at 2.50, 2 at 2.52 and 1 at 2.93 Å) and 10 Nb at 3.11 to 3.44 Å", "Nb6": "3 S (1 at 2.47 and 2 at 2.49 Å), 2 Te at 2.91 Å and 9 Nb at 2.98 to 3.56 Å", "Nb7 and Nb9": "1 S at 2.64 to 2.69 Å, 12 Nb at 2.84 to 3.44 Å and 1 Te at 3.04 to 3.06 Å", "Nb8": "4 S (1 at 2.49, 2 at 2.51 and 1 at 3.03 Å) and 10 Nb at 2.87 to 3.44 Å", "Te1 and Te2": "5 Nb at 2.86 to 3.06 Å", "S1": "6 Nb at 2.51 to 2.69 Å", "S2": "4 Nb (1 at 2.47, 1 at 2.49 and 2 at 2.50 Å)", "S3": "9 Nb at 2.49 to 3.03 Å"}, "lowest_mixture_of_other_formulas": [{"formula": "Nb14S5", "space_group": "Pnma", "share_of_atoms": 0.617, "formation_energy_eV_per_atom": -0.649, "structure_is_from": "the Materials Project"}, {"formula": "Nb9Te8", "space_group": "P1", "share_of_atoms": 0.237, "formation_energy_eV_per_atom": -0.487, "structure_is_by_analogy": true}, {"formula": "Nb6Te3S5", "space_group": "P-6", "share_of_atoms": 0.145, "formation_energy_eV_per_atom": -1.031, "structure_is_from": "our own calculations"}], "energy_above_that_mixture_meV_per_atom": 2}, "structure": {"cell": {"a": 12.38, "b": 3.442, "c": 13.651, "beta": 112.28}, "sites": [["Nb", "2e", 0.0197, 0.25, 0.0917], ["Nb", "2e", 0.0531, 0.25, 0.4382], ["Nb", "2e", 0.1764, 0.25, 0.9524], ["Nb", "2e", 0.2503, 0.25, 0.3105], ["Nb", "2e", 0.4077, 0.25, 0.9128], ["Nb", "2e", 0.4199, 0.25, 0.1504], ["Nb", "2e", 0.7833, 0.25, 0.8667], ["Nb", "2e", 0.8321, 0.25, 0.2188], ["Nb", "2e", 0.9548, 0.25, 0.7352], ["Te", "2e", 0.5588, 0.25, 0.6713], ["Te", "2e", 0.7489, 0.25, 0.5216], ["S", "2e", 0.1063, 0.25, 0.6364], ["S", "2e", 0.6358, 0.25, 0.2303], ["S", "2e", 0.6632, 0.25, 0.9903]], "relaxed_in": "r²SCAN", "before_relaxation": {"source": "a guess, made by putting other elements into another crystal's structure, and relaxing or resizing it with learned potentials", "space_group": "P2_1/m", "cell": {"a": 12.417, "b": 3.433, "c": 13.653, "beta": 112.78}, "sites": [["Nb", "2e", 0.0204, 0.25, 0.0927], ["Nb", "2e", 0.0578, 0.25, 0.4388], ["Nb", "2e", 0.1806, 0.25, 0.957], ["Nb", "2e", 0.2511, 0.25, 0.3131], ["Nb", "2e", 0.4103, 0.25, 0.9155], ["Nb", "2e", 0.4244, 0.25, 0.1562], ["Nb", "2e", 0.7821, 0.25, 0.8658], ["Nb", "2e", 0.8322, 0.25, 0.2155], ["Nb", "2e", 0.9552, 0.25, 0.7344], ["Te", "2e", 0.5549, 0.25, 0.6687], ["Te", "2e", 0.747, 0.25, 0.5174], ["S", "2e", 0.1037, 0.25, 0.6349], ["S", "2e", 0.6391, 0.25, 0.2303], ["S", "2e", 0.6587, 0.25, 0.9862]]}}, "notes_on_the_results": {"notes": ["Through their 0 to 4 Te and 0 to 5 S, Nb2 to Nb9 each share edges with 2 to 10 Nb, and corners with 5 to 15 Nb (Nb–S/Te–Nb 58 to 153°).", "The relaxed crystal is itself among the listed phases, one built by analogy with a form of Ta₆Nb₃Te₂S₃.", "No lower state came from starting with parallel or opposed spins."]}, "run_times": {"relaxation_and_ground_state": ["The learned potential PET-MAD, first guess at the structure, which DFT may not use (28 atoms): 13 s on 4 vCPUs (Intel Xeon).", "r²SCAN single point, 12 runs: from 6 s (28 atoms, 64 k-points, light settings) to 1.9 min (56 atoms, 32 k-points, spin-polarised, light settings) on 16 vCPUs, summing to 7.0 min.", "r²SCAN relaxation (28 atoms, 84 k-points, 7 steps): 42 s on 16 vCPUs (Intel Xeon).", "r²SCAN single point with band energies (28 atoms, 96 k-points, bands at 135 k-points): 2.0 min on 16 vCPUs (Intel Xeon).", "r²SCAN single point with density of states (28 atoms, 42 k-points, 336-point k-mesh for the density of states): 23 s on 16 vCPUs (AMD EPYC).", "r²SCAN+SOC single point with density of states (28 atoms, 42 k-points, 336-point k-mesh for the density of states): 84 s on 16 vCPUs (AMD EPYC).", "Together these used 3.1 vCPU-hours."]}}